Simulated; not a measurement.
{"formula": "Y2ScMg8", "space_group": "C2/m", "property": "relaxed structure and formation energy", "method": {"name": "r²SCAN", "program": "dft", "known_error": "On alloys and other crystals with few anions or none in our tests, it missed measured formation enthalpies by 0.05 eV per atom and volumes by 1.5% on average. Its competing phases and elements may have used any of our builds. Put on one zero, their energies agreed within 0.13 meV per atom in nine of ten, but about one magnetic run in fifty ended in another state."}, "notes": ["A learned potential took the relaxation's first steps, and DFT finished it. No distortion of lower symmetry was looked for, except any that an order of spins or orbitals brings, so the crystal may be unstable against one.", "The hull is built from a list of measured and predicted phases of these elements, in the same method. Most of those were relaxed by a learned potential and then loosely by DFT, which in a few left the potential's cell as it was.", "In our tests the cohesive energies of 22 transition metals missed by 0.4 eV per atom on average, and a compound carries its elements' errors in proportion.", "The states at the Fermi level are averaged over about 0.1 eV.", "A label such as Mg1 counts that element's sites, in the structure's order.", "The formation energy is relative to hcp Y (ferromagnetic in r²SCAN, unlike the real metal; the moments lower that metal by about 40 meV per Y atom), hcp Sc (ferromagnetic in r²SCAN, unlike the real metal; the moments lower that metal by about 40 meV per Sc atom) and hcp Mg.", "Our list of phases has no other structure of this formula, so none was compared."], "structure": {"cell": {"a": 15.816, "b": 4.986, "c": 7.168, "beta": 107.61}, "sites": [["Y", "4i", 0.2776, 0, 0.3532], ["Sc", "2a", 0, 0, 0], ["Mg", "4i", 0.087, 0, 0.4509], ["Mg", "4i", 0.1701, 0, 0.888], ["Mg", "4i", 0.3599, 0, 0.8558], ["Mg", "4i", 0.476, 0, 0.2779]], "relaxed_in": "r²SCAN", "before_relaxation": {"source": "a calculated one from the Alexandria database", "space_group": "C2/m", "cell": {"a": 15.764, "b": 4.994, "c": 7.241, "beta": 108.46}, "sites": [["Y", "4i", 0.278, 0, 0.3555], ["Sc", "2a", 0, 0, 0], ["Mg", "4i", 0.0875, 0, 0.45], ["Mg", "4i", 0.1704, 0, 0.8891], ["Mg", "4i", 0.3598, 0, 0.8531], ["Mg", "4i", 0.4751, 0, 0.2781]]}}, "values": {"formation_energy_eV_per_atom": -0.03, "energy_above_hull_meV_per_atom": 52, "cohesive_energy_eV_per_atom": 2.39, "band_gap_eV": 0.0, "states_at_fermi_level_per_eV_per_atom": 0.55, "unenhanced_sommerfeld_coefficient_mJ_per_K2_per_mol_of_atoms": 1.3, "density_g_per_cm3": 2.57, "volume_Å3_per_atom": 24.49, "magnetic_order": "none", "dimensions_of_bonding": 3, "is_polar": false, "nearest_neighbours_Å": {"Mg–Mg": 3.01, "Sc–Mg": 3.03, "Y–Mg": 3.25}, "neighbours": {"Y": "10 Mg at 3.25 to 3.44 Å and 2 Y at 3.54 Å", "Sc": "12 Mg at 3.03 to 3.29 Å [cuboctahedron]", "Mg1": "8 Mg (4 at 3.01 to 3.08 and 4 at 3.49 to 3.59 Å), 1 Sc at 3.11 Å and 3 Y (1 at 3.30 and 2 at 3.31 Å)", "Mg2": "8 Mg at 3.01 to 3.57 Å, 1 Sc at 3.03 Å and 3 Y (1 at 3.25 and 2 at 3.28 Å)", "Mg3": "7 Mg at 3.03 to 3.59 Å, 2 Sc at 3.29 Å and 3 Y (2 at 3.35 and 1 at 3.44 Å) [cuboctahedron]", "Mg4": "9 Mg at 3.03 to 3.49 Å, 2 Sc at 3.28 Å and 1 Y at 3.34 Å"}, "lowest_mixture_of_other_formulas": [{"formula": "Y2Mg7", "space_group": "Cmcm", "share_of_atoms": 0.818, "formation_energy_eV_per_atom": -0.092, "structure_is_by_analogy": true}, {"formula": "ScMg", "space_group": "Pm-3m", "share_of_atoms": 0.182, "formation_energy_eV_per_atom": -0.039, "structure_is_from": "the Materials Project"}], "energy_above_that_mixture_meV_per_atom": 52}, "notes_on_the_results": {"notes": ["No lower state came from starting with parallel or opposed spins. The first, coarse run had moments, which died in the relaxation."]}, "run_times": {"relaxation_and_ground_state": ["The learned potential PET-MAD, first guess at the structure, which DFT may not use (11 atoms): 12 s on 4 vCPUs (AMD EPYC).", "r²SCAN single point, 3 runs (11 atoms): from 9 s (128 k-points, light settings) to 26 s (50 k-points, spin-polarised) on 4 vCPUs (AMD EPYC), summing to 47 s.", "r²SCAN single point, 8 runs: from 8 s (11 atoms, 135 k-points, spin-polarised, light settings) to 40 s (22 atoms, 64 k-points, spin-polarised, light settings) on 16 vCPUs (AMD EPYC), summing to 2.2 min.", "r²SCAN relaxation, 2 runs (11 atoms, 160 k-points, spin-polarised): 26 s (5 steps) and 31 s (6 steps) on 16 vCPUs (AMD EPYC).", "r²SCAN single point with band energies (11 atoms, 200 k-points, bands at 282 k-points): 12 s on 16 vCPUs (AMD EPYC).", "Together these used 58 vCPU-minutes."]}}